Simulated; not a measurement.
{"series": "Interstitial N at the dislocations of Ge", "what_changes": "the dislocation", "about": "These values are gathered from the members' own records, and the series may have further members that aren't given here. A pair of members is compared in the methods that have both. The methods disagree on it if two put it in opposite orders, each by more than any stated margin, and it's otherwise too close to tell if one is within that margin. Signs are counted likewise. A percentage is null where the mean size is within the margin. Agreement between methods doesn't show that they're right.", "quantities": [{"quantity": "the binding energy at the best place found, with the Fermi level at mid-gap unless a note says otherwise, in eV (positive for attraction)", "methods_and_checks": ["Plane-wave PAW DFT, on periodic arrays of dislocations 1 to 4 nm apart. r²SCAN relaxed the structures, and the other methods are single points. This kind of calculation missed its small check against measurements. In Si, r²SCAN binds neutral O 44% and neutral B 90% more strongly than measured, and neutral Au 53% more weakly, though measurements average over sites. A weaker check of sites, mostly against images of nitride alloys, passed with 9 of 10: in eight cases in GaN, AlN and diamond (four from one experiment) r²SCAN puts the solute on the observed side of the core, as its size alone would, and in GaN it picks the dislocation that gathers more Al, but not the one that gathers more Mg. Binding energies in other hosts, and the charge levels, are unchecked."], "members": [{"member": "30° Shockley partial", "note": "Its charge is −1 at the core and −1 in the perfect crystal. Its record lists doubts.", "r²SCAN": 1.59, "HSE06": 1.65, "dielectric-dependent r²SCAN hybrid": 1.61}, {"member": "90° Shockley partial (double period)", "note": "Its charge is −1 at the core and −1 in the perfect crystal. Its record lists doubts.", "r²SCAN": 1.9, "HSE06": 1.99, "dielectric-dependent r²SCAN hybrid": 1.91}, {"member": "90° Shockley partial (single period)", "note": "Its charge is −1 at the core and −1 in the perfect crystal. Its record lists doubts.", "r²SCAN": 2.44, "HSE06": 2.53, "dielectric-dependent r²SCAN hybrid": 2.47}, {"member": "Lomer edge dislocation", "note": "Its charge is +1 at the core and +1 in the perfect crystal. Its Fermi level is 12% of the way up the gap. In r²SCAN the clean cell would itself take up charge at that Fermi level, so the neutral line isn't the true reference there. Its record lists other doubts."}, {"member": "perfect screw dislocation (glide set)", "note": "Its charge is −1 at the core and −1 in the perfect crystal. Its Fermi level is 48% of the way up the gap. In r²SCAN the clean cell would itself take up charge at that Fermi level, so the neutral line isn't the true reference there. Its record lists other doubts.", "r²SCAN": 1.96, "HSE06": 2.02, "dielectric-dependent r²SCAN hybrid": 1.98}]}]}